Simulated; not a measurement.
{"formula": "Pb3Ti2O7", "space_group": "I4/mmm", "property": "Seebeck coefficient against doping and temperature", "of": {"carriers": "holes"}, "method": {"name": "Boltzmann equation at a constant relaxation time, on HSE06's bands with spin–orbit coupling", "program": "The DFT code and BoltzTraP2 26.3.1", "known_error": "In our only tests with gaps over 1 eV in r²SCAN, on three oxides and TiCoSb, whose gaps reach 2.2 eV, it fell short of all 14 measured coefficients, typically by a third. Our tests had bands that were fitted to HSE06's levels at fewer k-points. Our checks add no k-points between the lines that a note describes, so a value can occasionally be off by several times what they show, above all where many bands cross near an edge, as in a supercell."}, "notes": ["Each mass is that of one parabolic band with as many holes and the same conductivity or Seebeck coefficient.", "While one sign of carrier conducts, the coefficient depends on how the relaxation time changes with energy, and not on its length. The second set of values has scattering in proportion to the density of states, which in doped crystals missed measurements by more, nearly always falling short, and sometimes had the wrong sign.", "The highest power factor is sought among the dopings of 10¹⁷ to 10²¹ per cm³ that give the coefficient the carriers' own sign, and leave the Fermi level within 0.5 eV of the gap.", "Doping only moves the Fermi level in the static crystal's bands, which is crude at 10²¹ per cm³. Phonon drag and polarons are left out, and whether the crystal can be so doped or so heated isn't calculated.", "The remaining notes are on the crystal's structure and ground state.", "The gap in r²SCAN is typically 20 to 30% too narrow, by our tests."], "caution": "Some of these results are doubtful; see the notes after them.", "structure": {"cell": {"a": 3.923, "c": 20.747}, "sites": [["Pb", "2a", 0, 0, 0], ["Pb", "4e", 0, 0, 0.1857], ["Ti", "4e", 0, 0, 0.4034], ["O", "2b", 0, 0, 0.5], ["O", "4e", 0, 0, 0.3096], ["O", "8g", 0, 0.5, 0.0958]], "relaxed_in": "r²SCAN", "starting_structure": "a calculated one from the Alexandria database"}, "values": {"net_doping_per_cm3": [1e+18, 1e+19, 1e+20, 1e+21], "seebeck_coefficient_microvolt_per_K": {"300 K": [533, 336, 146, 27], "600 K": [603, 405, 209, 61], "900 K": [648, 450, 254, 96]}, "seebeck_coefficient_with_scattering_by_density_of_states_microvolt_per_K": {"300 K": [502, 307, 131, -9], "600 K": [580, 382, 188, 7], "900 K": [615, 417, 219, 29]}, "seebeck_coefficient_by_axis_microvolt_per_K": {"a": {"300 K": [537, 339, 149, 26], "600 K": [605, 406, 210, 59], "900 K": [648, 450, 254, 93]}, "c": {"300 K": [473, 275, 87, 86], "600 K": [552, 355, 168, 136], "900 K": [643, 446, 264, 189]}}, "conductivity_over_relaxation_time_1e18_per_ohm_m_s": {"300 K": [0.056, 0.56, 5.3, 38], "600 K": [0.051, 0.51, 4.9, 38], "900 K": [0.046, 0.46, 4.5, 36]}, "conductivity_over_relaxation_time_by_axis_1e18_per_ohm_m_s": {"a": {"300 K": [0.079, 0.79, 7.7, 56], "600 K": [0.073, 0.73, 7.2, 55], "900 K": [0.067, 0.67, 6.6, 52]}, "c": {"300 K": [0.0094, 0.09, 0.6, 2.6], "600 K": [0.0053, 0.052, 0.43, 3.2], "900 K": [0.0042, 0.042, 0.38, 3.8]}}, "fermi_level_below_the_valence_band_top_eV": {"300 K": [-0.1, -0.04, 0.04, 0.29], "600 K": [-0.25, -0.13, 0.01, 0.27], "900 K": [-0.42, -0.24, -0.05, 0.25]}, "conductivity_mass_in_electron_masses": {"300 K": [0.5, 0.51, 0.53, 0.73], "600 K": [0.56, 0.56, 0.57, 0.75], "900 K": [0.61, 0.61, 0.63, 0.79]}, "seebeck_mass_in_electron_masses": {"300 K": [1.4, 1.4, 1.3, 0.91], "600 K": [1.2, 1.2, 1.1, 1.0], "900 K": [1.1, 1.1, 1.1, 1.1]}, "highest_power_factor_over_relaxation_time_1e10_W_per_m_K2_s": {"300 K": 12, "600 K": 23, "900 K": 36}, "doping_at_that_power_factor_per_cm3": {"300 K": 8e+19, "600 K": 2e+20, "900 K": 3e+20}, "seebeck_coefficient_at_that_power_factor_microvolt_per_K": {"300 K": 162, "600 K": 168, "900 K": 160}, "gap_of_these_bands_eV": 2.62}, "ground_state": {"method": "r²SCAN", "program": "dft", "energy_above_hull_meV_per_atom": 67, "magnetic_order": "none"}, "notes_on_the_results": {"notes": ["HSE06's levels were calculated at every k-point. A rough fit to them, from r²SCAN's bands, served only to choose the first of those k-points.", "The bands have a gap of 2.62 eV, against a gap of 1.80 eV in r²SCAN with spin–orbit coupling.", "Within 0.3 eV of their top, the valence bands have maxima at the zone-boundary point k = (0.5, 0, 0.5) (4 valleys). Here k is in the reciprocal axes of the conventional cell. Valleys with a barrier of under 15 meV between them count as one. Where two bands cross, the interpolation can make the crossing look like a valley.", "The sums count the calculated bands' states within 1.2 eV of the band edges, with BoltzTraP2's limit on the Fermi function's argument (fd._FD_XMAX) set to 60. For the second set, our script finds the mean squared velocity at each energy in bins of 0.005 meV, on up to eight randomly shifted k-meshes.", "BoltzTraP2 interpolated the bands from 527 k-points that symmetry leaves distinct, and misses further points near the edges by about 1 meV. The crystal's lattice planes lie up to 10.4 Å apart, so each k-point near a band edge was put on a line of 16 across the zone, at right angles to those planes. As a check, the sums were repeated with lines of half as many, and with a Fourier series that is smoother from one line to the next, each time with other random shifts. That changes the given tables of Seebeck coefficients and conductivities by 2% or less, with a coefficient's size taken as at least 86 μV/K and at most 500.", "The values without an axis are for grains of all orientations side by side. It can conduct under 5% as well along c as it does at best, so the coefficient there is of little use."]}, "run_times": {"this_property": ["r²SCAN+SOC single point with band energies, 4 runs (12 atoms, 64 k-points): from 10 s (bands at 20 k-points) to 19 s (bands at 94 k-points) on 16 vCPUs (AMD EPYC), summing to 60 s.", "r²SCAN+SOC single point with band energies (12 atoms, 64 k-points, bands at 6 k-points): 17 s on 4 vCPUs (AMD EPYC).", "Gaussian-process model of a hybrid's correction to the bands, 4 runs: 1 to 2 s each on 4 vCPUs (AMD EPYC), summing to 6 s.", "HSE06+SOC single point with band energies, 3 runs (12 atoms, 25 k-points, light settings): from 53 s to 57 s (both of those: bands at 14 k-points) on 16 vCPUs (AMD EPYC), summing to 2.8 min.", "HSE06+SOC single point with band energies, 4 runs (12 atoms, 25 k-points, light settings): from 6.2 min (bands at 114 k-points) to 22 min (bands at 165 k-points) on 16 vCPUs (Intel Xeon), summing to 50 min.", "BoltzTraP2, band interpolation and Boltzmann transport, 3 runs (12 atoms, 9 bands): from 16 s (284 irreducible k-points) to 24 s (527 irreducible k-points) on 4 vCPUs (AMD EPYC), summing to 62 s.", "BoltzTraP2, band interpolation and search for valleys (12 atoms, 9 bands, 192 irreducible k-points): 5 s on 4 vCPUs (AMD EPYC).", "Together these used 15 vCPU-hours."]}}